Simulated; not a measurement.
{"formula": "YMg", "space_group": "P4/nmm", "property": "orbital make-up of the electronic states", "method": {"name": "r²SCAN, with Löwdin's projections of the states", "program": "our DFT code", "known_error": "In our tests on 61 crystals, our DFT code and VASP agreed within 0.05 eV on a centre and 1 point on a share nine times in ten, but another choice of orbitals often changes a share by 10 to 60% of itself, and typically moves a centre by 0.1 eV, or by 0.3 for an early metal's d and 0.7 for a metal's p."}, "notes": ["Our DFT code projects the states on free atoms' orbitals, made orthogonal by Löwdin's method, and our own script averages over energy, so counts and shares are approximate.", "A shell's centre is the mean energy of the middle 80% of its filled states, over all its element's atoms, and its marks are the means around their 10% and 90% points. Its count includes its share of the bonds, so a formally empty shell has one too.", "Energies are from the Fermi level, and states are counted down to −17 eV. A shell may have gaps between its marks, so its centre is a mean and needn't be a level. Weight in a distant band can pull a mark far out, and the centre too.", "Densities of states are of both spins, and are converged to about 5%, except beside narrow peaks and in dips. Those at the Fermi level are averaged over about 0.1 eV, so beside a steep edge they take in its tail.", "The rest of the states lies in shells that aren't named, such as most elements' outer s, or in no orbital, as between the atoms. Most metals' empty p shells aren't projected on, so their neighbours' counts and shares take in part of that weight.", "The d shell of Y is wide enough to take in part of the neighbours' states, so its weight in the filled states and at the Fermi level can be too high.", "The remaining notes are on the crystal's structure and ground state.", "r²SCAN can give a metal moments that are too large, or that the real one lacks, and can choose the wrong order."], "caution": "The crystal's structure or ground state is in some doubt; see the notes after the results.", "structure": {"origin_choice": 2, "cell": {"a": 3.5, "c": 9.195}, "sites": [["Y", "2c", 0.25, 0.25, 0.1428], ["Mg", "2c", 0.25, 0.25, 0.6025]], "relaxed_in": "r²SCAN", "starting_structure": "a calculated one from the Alexandria database"}, "values": {"filled_shells": {"Y 4d": {"electrons_per_atom": 2.3, "centre_eV": -0.89, "lower_mark_eV": -2.2, "upper_mark_eV": -0.1}}, "states_at_the_fermi_level_per_eV_per_atom": 0.83, "mean_states_per_eV_per_atom_in_ranges_from_the_fermi_level": {"−1.5 to 0 eV": 0.85, "−0.3 to 0 eV": 1.13, "0 to 0.3 eV": 0.62, "0 to 1.5 eV": 0.83}, "shares_at_the_fermi_level_percent": {"Y 4d": 74, "the rest": 26}, "states_at_the_fermi_level_per_eV_per_atom_of_its_element": {"Y 4d": 1.22}}, "ground_state": {"method": "r²SCAN", "program": "our DFT code", "energy_above_hull_meV_per_atom": 68, "magnetic_order": "antiferromagnetic", "kind_of_order_is_decided_in_this_method": false}, "notes_on_the_results": {"notes": ["Within 1.5 eV of the Fermi level the density of states, per eV and atom and averaged over about 0.1 eV, is highest (1.38) at −0.35 eV. It stays above half of that from −0.88 to +0.08 eV. Within 1.5 eV of the Fermi level it is lowest (0.56) at +0.25 eV.", "The remaining notes are on the crystal's structure and ground state.", "The crystal lies 68 meV per atom above another structure of this formula, a measured one (COD 1539461) in space group Pm-3m.", "The magnetic order is undecided, since the lowest states are too close to rank with confidence.", "In its magnetic order, a distortion strains the crystal by up to 0.3%, which is averaged out in the structure that is given."]}, "run_times": {"this_property": ["Our DFT code, r²SCAN single point with density of states (16 atoms, 112 k-points, 637-point k-mesh for the density of states, spin-polarised): 66 s on 16 vCPUs (Intel Xeon)."]}}